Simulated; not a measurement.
{"formula": "Er5Ni2In4", "space_group": "Pbam", "property": "orbital make-up of the electronic states", "method": {"name": "r²SCAN, with Löwdin's projections of the states", "program": "our DFT code", "known_error": "In our tests on 61 crystals, our DFT code and VASP agreed within 0.05 eV on a centre and 1 point on a share nine times in ten, but another choice of orbitals often changes a share by 10 to 60% of itself, and typically moves a centre by 0.1 eV, or by 0.3 for an early metal's d and 0.7 for a metal's p."}, "notes": ["Our DFT code projects the states on free atoms' orbitals, made orthogonal by Löwdin's method, and our own script averages over energy, so counts and shares are approximate.", "A shell's centre is the mean energy of the middle 80% of its filled states, over all its element's atoms, and its marks are the means around their 10% and 90% points. Its count includes its share of the bonds, so a formally empty shell has one too.", "Energies are from the Fermi level, and states are counted down to −12 eV, or −17 for Er 5d, In 5s and In 5p. A shell may have gaps between its marks, so its centre is a mean and needn't be a level. Weight in a distant band can pull a mark far out, and the centre too.", "Densities of states are of both spins, and are converged to about 5%, except beside narrow peaks and in dips. Those at the Fermi level are averaged over about 0.1 eV, so beside a steep edge they take in its tail.", "The rest of the states lies in shells that aren't named, such as most elements' outer s, or in no orbital, as between the atoms. Most metals' empty p shells aren't projected on, so their neighbours' counts and shares take in part of that weight.", "The d shell of Er is wide enough to take in part of the neighbours' states, so its weight in the filled states and at the Fermi level can be too high.", "These states are calculated without spin–orbit coupling, which would split In 5p.", "The remaining notes are on the crystal's structure and ground state.", "Er is calculated as trivalent, with its 4f electrons held in the core, so their moment and levels are left out. Its PAW file is pslibrary's, regenerated with an added f projector that was set by agreement with VASP."], "structure": {"cell": {"a": 7.857, "b": 17.705, "c": 3.553}, "sites": [["Er", "2a", 0, 0, 0], ["Er", "4g", 0.1163, 0.4123, 0], ["Er", "4g", 0.2534, 0.7218, 0], ["Ni", "4h", 0.0263, 0.3045, 0.5], ["In", "4h", 0.0724, 0.8478, 0.5], ["In", "4h", 0.2065, 0.5696, 0.5]], "relaxed_in": "r²SCAN", "starting_structure": "a calculated one from the Materials Project"}, "values": {"filled_shells": {"Er 5d": {"electrons_per_atom": 2.2, "centre_eV": -2.16, "lower_mark_eV": -5.4, "upper_mark_eV": -0.4}, "Ni 3d": {"electrons_per_atom": 8.9, "centre_eV": -1.98, "lower_mark_eV": -2.6, "upper_mark_eV": -1.3}, "In 5s": {"electrons_per_atom": 1.1, "centre_eV": -5.97, "lower_mark_eV": -7.7, "upper_mark_eV": -2.9}, "In 5p": {"electrons_per_atom": 2.3, "centre_eV": -2.35, "lower_mark_eV": -5.5, "upper_mark_eV": -0.6}}, "states_at_the_fermi_level_per_eV_per_atom": 0.57, "mean_states_per_eV_per_atom_in_ranges_from_the_fermi_level": {"−1.5 to 0 eV": 0.68, "−0.3 to 0 eV": 0.45, "0 to 0.3 eV": 0.55, "0 to 1.5 eV": 0.58}, "shares_at_the_fermi_level_percent": {"Er 5d": 56, "In 5p": 23, "Ni 3d": 9, "In 5s": 2, "the rest": 10}, "states_at_the_fermi_level_per_eV_per_atom_of_its_element": {"Er 5d": 0.71, "Ni 3d": 0.28, "In 5s": 0.031, "In 5p": 0.36}}, "ground_state": {"method": "r²SCAN", "program": "our DFT code", "energy_above_hull_meV_per_atom": 0, "magnetic_order_without_4f_moments": "none"}, "notes_on_the_results": {"notes": ["Within 1.5 eV of the Fermi level the density of states, per eV and atom and averaged over about 0.1 eV, is highest (1.11) at −1.35 eV. It stays above half of that from −2.98 to −0.73 eV, which reaches beyond those 1.5 eV. Within 1.5 eV of the Fermi level it is lowest (0.41) at −0.20 eV."]}, "run_times": {"this_property": ["Our DFT code, r²SCAN single point with density of states (22 atoms, 150 k-points, 684-point k-mesh for the density of states): 2.0 min on 16 vCPUs (AMD EPYC)."]}}